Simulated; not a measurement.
{"step": "RhCl(CO)2* → RhCl(CO)* + CO*", "covered_by": "Al*, 12 in the cell, or 11.9 a nm²", "face": "Rh(111)", "about": "Part of a network of reactions for the thermal atomic layer deposition of Rh on itself. The slab was cut from the crystal at rev-vdW-DF2's lattice (a = 3.811 Å), and is 6.6 Å thick, with its lowest 50% of atoms held. In rev-vdW-DF2's tests of this slab with Cl, CO and an adatom, a finer k-mesh than the energies' moved an energy of adsorption by up to 0.01 eV (0.6%), a wider cell (where the site was the same) by 0.04 eV (2.1%), and more held layers by 0.06 eV (3.0%), where the percentages are of those energies' mean size. The clean slab has no moment in rev-vdW-DF2, but r²SCAN+rVV10 has a magnetic state that is 3 meV an atom lower, which isn't used.", "method": "Plane-wave PAW DFT in our DFT code. rev-vdW-DF2 made the structures and vibrations, from starts that learned potentials proposed, and r²SCAN+rVV10, optB88-vdW and RPBE are single points on those structures. optB88-vdW is close kin to rev-vdW-DF2, so their agreement shows little. RPBE has no dispersion, so it binds large fragments too weakly, to the slab and to each other. A star marks what is adsorbed. Energies are electronic, with no zero-point energy unless they say so. PET-MAD ran with D3 dispersion. The slab is Rh64, with its lowest 32 atoms held, in a cell of 1.01 nm² by 25 Å, with a dipole correction. Its k-mesh is 2×2 shifted for structures and 3×3 shifted for energies, which are extrapolated from a Gaussian smearing of 0.2 eV. Each energy had a search for lower electronic states. rev-vdW-DF2's also tested for a magnet, and the other methods have spin only where it found one. In a bond or a structure the slab's atoms are marked (s) and the layer's (l), and z is from the slab's highest atom under the layer alone. Atoms count as bonded within 1.22 times the sum of their covalent radii plus 0.1 Å, and hollows of different stacking aren't told apart. Wavenumbers are with the slab held still, so by the reduced mass the stretch of a bond to one of its atoms is too low, by up to about half where that atom is much the lighter. The layer is held still too, so the stretch of a heavy atom's bond to one of its light atoms can be several times too low. The layer serves as the surface. Its atoms stay near their places in the lowest arrangement found in which all touch the slab, and none of the slab's moves by over about 1.8 Å. Each energy is taken against that layer alone. Whatever the equation names is added to the whole layer. Whether such a layer would form, or last at a process's temperature, isn't tested here. Each reactant and product is at its lowest found, in a cell of its own with the whole layer.", "the_layer_alone_in_rev-vdW-DF2": {"copies_by_their_bonds": {"Al to 3 Rh": 12}, "contacts_of_bonding_length_between_copies": {"Al–Al": 27}}, "search": "The learned potential PET-MAD began 18 scans and 40 guesses with the bonds half made, and refined the lowest. DFT tried 3 of its lowest paths, and a lower one may exist. Moves between sites are taken to be faster than the step.", "known_errors": ["Against 15 barriers of small molecules on Ru, Rh, Ir and NiAl, derived from measurements (three are those of functionals that match molecular beams, one of them RPBE), the mean absolute error was 0.41 eV (46% of the mean size) in rev-vdW-DF2, 0.50 (55%) in r²SCAN+rVV10, 0.35 (39%) in optB88-vdW and 0.16 (18%) in RPBE. On average rev-vdW-DF2 put the 7 from the gas 0.56 eV (77%) too low, the 5 splittings on the surface 0.29 eV (31%) too low and the 3 recombinations 0.28 eV (22%) too high. In rev-vdW-DF2, 29 differences between them of over 0.2 eV (0.87 on average) were 58% off, and 86% had the right sign. So rev-vdW-DF2 missed our pass mark (0.2 eV and 25%, with differences under 50% off and 85% right in sign). RPBE met it. Trends between faces are barely tested. No measured case had a halogen, a precursor or a large ligand, or was on Mo or a silicide.", "In all 26 whole reactions that were checked against tabulated enthalpies (of metal halides, carbonyls and RuO₄), all four methods put the way from the gaseous precursor to the film too far uphill, by a mean 1.6 to 1.9 eV a molecule (47% to 57% of the mean size). Their spread doesn't show this error, and how it's shared among the steps is unknown.", "That check is of clean faces. Among spectators only two values were checked, water's binding among O on Ru and CO's barrier to burning among O on Rh (with 0.44 of a layer, against the measured 0.5), and the mean absolute error was 0.18 eV (20% of the mean size) in rev-vdW-DF2, 0.33 (37%) in r²SCAN+rVV10, 0.18 (21%) in optB88-vdW and 0.27 (30%) in RPBE. These are too few for a pass.", "A lower arrangement may exist. A fragment that is no step's reactant has seldom had such a start.", "Of 161 random states and tops on covered faces, a search twice as long from another seed found one lower by over 0.1 eV for 29 (18%), by 1.12 eV at most, and only a higher one for 25. It found one for 1 of the 2 that had none.", "In 14 random cases with no spin in the narrower cells, VASP's r²SCAN+rVV10 gave the saddles' heights over their two ends within 0.008 eV of this program's on average (1.0% of their mean size), and 0.04 eV at worst."], "outcome": "The top is a saddle that was converged on DFT's forces, with a negative curvature along its mode. DFT relaxations from its two sides gave the structures before and after it. Those could stop at 0.05 eV/Å, so either may be a shelf and no true minimum.", "top_above_the_reactants_eV": {"covered": {"rev-vdW-DF2": 0.7, "r²SCAN+rVV10": 0.7, "optB88-vdW": 0.69, "RPBE": 0.75, "range": "0.06 eV, 8% of their mean size (0.01 eV without RPBE)"}, "clean": {"rev-vdW-DF2": 0.29, "r²SCAN+rVV10": 0.31, "optB88-vdW": 0.27, "RPBE": 0.26}}, "top_above_the_free_molecule_eV": {"covered": {"rev-vdW-DF2": -3.42, "r²SCAN+rVV10": -3.73, "optB88-vdW": -3.55, "RPBE": -2.3, "range": "1.43 eV, 44% of their mean size (0.31 eV without RPBE)", "signs": "agree"}, "clean": {"rev-vdW-DF2": -3.29, "r²SCAN+rVV10": -3.82, "optB88-vdW": -3.26, "RPBE": -1.66}}, "rise_of_the_top_from_the_clean_face_eV": {"rev-vdW-DF2": -0.13, "r²SCAN+rVV10": 0.09, "optB88-vdW": -0.29, "RPBE": -0.64, "range": "0.73 eV, 254% of their mean size (0.38 eV without RPBE)", "signs": "differ"}, "rates": {"about": "By transition-state theory, at kT/h over the highest in free energy of the top and the two sides, with no tunnelling, diffusion or count of equivalent paths. Where two fragments meet, a constant is per site, and is to be multiplied by both coverages. The adsorbate's atoms vibrate harmonically on a rigid slab, with imaginary modes and those under 50 cm⁻¹ raised to that, which understates the entropy of what is loosely bound. They leave out the layer's own vibrations and the entropy of its arrangements. The products apart have no energy here, so no rise to them is counted.", "°C": [200, 300, 400], "forward": {"rev-vdW-DF2_zero_point_change_to_the_top_eV": -0.04, "rev-vdW-DF2_prefactor_over_the_top_at_300_°C_per_s": "4.1e+12", "log10_rate_constant_per_s": {"rev-vdW-DF2": [5.5, 6.8, 7.7], "r²SCAN+rVV10": [5.5, 6.8, 7.7], "optB88-vdW": [5.6, 6.9, 7.8], "RPBE": [5.0, 6.4, 7.3], "range": [0.6, 0.5, 0.5], "range_without_RPBE": [0.1, 0.1, 0.1]}}, "from_the_gas": {"about": "Of an ideal gas that is trapped at every collision, and then either leaves or takes this step, on 15 sites a nm².", "collisions_per_site_and_s_at_10_Pa": [5800.0, 5300.0, 4900.0], "log10_chance_per_collision": {"rev-vdW-DF2": [0.0, 0.0, 0.0], "r²SCAN+rVV10": [0.0, 0.0, 0.0], "optB88-vdW": [0.0, 0.0, 0.0], "RPBE": [0.0, 0.0, 0.0], "range": [0.0, 0.0, 0.0], "range_without_RPBE": [0.0, 0.0, 0.0]}}}, "in_rev-vdW-DF2": {"apart": {"RhCl(CO)2*": "Rh to 3 Al; Cl to 1 Al"}, "along_the_path": {"before": {"eV_against_the_top_on_the_structures_mesh": -0.63, "parting_Rh1–C4_Å": 1.93, "bonded": "Rh to 4 Al; Cl to 1 Al"}, "top": {"eV_against_the_top_on_the_structures_mesh": 0.0, "parting_Rh1–C4_Å": 2.6, "bonded": "Rh to 4 Al; C to 1 Al; Cl to 1 Al"}, "after": {"eV_against_the_top_on_the_structures_mesh": -0.16, "parting_Rh1–C4_Å": 4.11, "bonded": "Rh to 4 Al; C to 2 Al; Cl to 1 Al"}}, "at_the_top": {"bonds_to_the_slab_Å": {"Rh1–Al(l)": [2.41, 2.44, 2.67, 2.68], "C4–Al(l)": [2.02], "Cl6–Al(l)": [2.25]}, "own_bonds_Å": {"Rh1–C2": 1.9, "C2–O3": 1.15, "C4–O5": 1.16, "Rh1–Cl6": 2.67}, "bader_charge_e": -2.69, "bader_charges_e": {"Rh1": -1.16, "C2": 0.93, "O3": -1.11, "C4": 0.47, "O5": -1.07, "Cl6": -0.76}, "work_function_eV": {"the_layer_alone": 4.6, "with_it": 5.03}, "wavenumbers_cm-1": "66i 35 43 44 62 88 110 120 148 223 253 260 298 325 383 439 1877 1986", "structure_Å": "Rh1 0.00 0.00 3.41; C2 0.69 1.25 4.66; O3 1.10 2.06 5.36; C4 -2.52 -0.48 3.83; O5 -2.71 -0.45 4.98; Cl6 0.37 -2.53 4.18; Al(l) -2.06 -0.75 1.89; Al(l) 0.40 -2.21 1.96; Al(l) 1.88 0.28 1.89; Al(l) -0.64 1.73 1.86"}}, "doubts": ["Some of these results are doubtful; see the notes after them."], "notes_on_the_results": {"doubts": ["In rev-vdW-DF2 1 of 3 starts of RhCl(CO)2* didn't stay as they were. The lowest of those became Rh(CO)2* + Cl*, 0.35 eV below the given state, which may be short-lived.", "On PET-MAD 62 of 112 starts of RhCl(CO)2* broke up, so it may split as it lands. Its state is only the lowest that stayed whole."]}, "run_times": ["a search for a fragment's layers with the learned potential PET-MAD (84 atoms): 578 s on 16 vCPUs (AMD EPYC).", "anneals by molecular dynamics, and relaxations with a learned potential, and not DFT (76 atoms): 73 s on one shared H100.", "relaxations with a learned potential, and not DFT (76 atoms): 1 s on one shared H100.", "rev-vdW-DF2 relaxation of a slab in our DFT code, 4 runs (76 atoms): 26 to 37 s each on 16 vCPUs (AMD EPYC).", "rev-vdW-DF2 single point on a slab in our DFT code, with a search for lower electronic states, 4 runs (76 to 82 atoms): 24 to 756 s each on 16 vCPUs (AMD EPYC, Intel Xeon).", "a search for a fragment's poses with the learned potential PET-MAD (82 atoms): 1,287 s on 16 vCPUs (AMD EPYC).", "a search for a step's saddles with the learned potential PET-MAD (82 atoms): 2,383 s on 16 vCPUs (AMD EPYC).", "rev-vdW-DF2 search for a saddle and its ends in our DFT code, with the learned potential PET-MAD choosing the steps (82 atoms): 905 s on 16 vCPUs (AMD EPYC).", "r²SCAN+rVV10 single point on a slab in our DFT code, with a search for lower electronic states, 2 runs (76 to 82 atoms): 311 to 312 s each on 16 vCPUs (Intel Xeon).", "optB88-vdW single point on a slab in our DFT code, with a search for lower electronic states, 2 runs (76 to 82 atoms): 54 to 70 s each on 16 vCPUs (AMD EPYC, Intel Xeon).", "RPBE single point on a slab in our DFT code, with a search for lower electronic states, 2 runs (76 to 82 atoms): 44 to 98 s each on 16 vCPUs (AMD EPYC, Intel Xeon).", "rev-vdW-DF2 force constants of an adsorbate by finite differences in our DFT code (82 atoms): 1,002 s on 16 vCPUs (Intel Xeon)."]}